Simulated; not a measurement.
{"formula": "RhSe2", "space_group": "Pa-3", "property": "relaxed structure and ground state", "method": {"name": "PBE", "program": "VASP 6.6.1", "in_general": "The crystal is relaxed with density functional theory in VASP, a plane-wave PAW code, using PBE, a GGA functional, with spin. DFT starts from a learned potential's guess (PET-MAD or PET-OMat) where that lies near the starting structure, and from the starting structure too where the guess goes far. A few collinear magnetic orders are tried wherever a moment survives, and the relaxation keeps the starting symmetry unless such an order lowers it. All this is at 0 K, for perfectly ordered crystals, without zero-point energy, spin–orbit coupling, a Hubbard U or long-range dispersion forces. VASP gives the energies, forces and stresses, and our own optimiser moves the atoms and the cell, with the stress corrected for the finite cutoff."}, "structure": {"cell": {"a": 6.085}, "sites": [["Rh", "4a", 0, 0, 0], ["Se", "8c", 0.3776, 0.3776, 0.3776]], "relaxed_in": "PBE", "starting_structure": "a calculated one from the Materials Project", "before_relaxation": {"space_group": "Pa-3", "cell": {"a": 6.05}, "sites": [["Rh", "4a", 0, 0, 0], ["Se", "8c", 0.3773, 0.3773, 0.3773]]}}, "values": {"volume_Å3_per_atom": 18.77, "density_g_per_cm3": 7.69, "formation_energy_eV_per_atom": -0.397, "band_gap_eV": 0.0, "magnetic_order": "none"}, "notes_on_the_results": {"notes": ["Relaxed RhSe₂: space group Pa-3, 12 atoms in the primitive cell, 18.77 Å³ per atom, 7.69 g/cm³", "Neighbours: Rh has 6 Se at 2.53 Å [RhSe₆ octahedron, angles 85 to 95°]. Se has 3 Rh at 2.53 Å and 1 Se at 2.58 Å.", "Formation energy: −0.397 eV per atom, from fcc Rh (space group Fm-3m) and trigonal Se (space group P3_121).", "Magnetism: no moments. No lower state came from starting with parallel spins.", "Band gap (PBE): none, so it is a metal. The density of states at the Fermi level, averaged over about 0.1 eV, is 0.75 per eV per atom."]}, "run_times": {"this_calculation": ["VASP, PBE single point, 4 runs (12 atoms): from 19 s (3×3×3 k-mesh, spin-polarised, light settings) to 44 s (108 k-points, spin-polarised, light settings) on 16 vCPUs, summing to 2.1 min.", "The learned potential PET-OMat, finite-difference Hessian to precondition DFT's relaxation (12 atoms): 8 s on 4 vCPUs (AMD EPYC).", "VASP, PBE relaxation (12 atoms, 5×5×5 k-mesh, 2 steps): 32 s on 16 vCPUs (Intel Xeon).", "VASP, PBE single point with band energies (12 atoms, 250 k-points, bands at 35 k-points): 70 s on 16 vCPUs (AMD EPYC).", "Together these used 61 vCPU-minutes."]}}